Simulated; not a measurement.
{"formula": "TlCoCl3", "space_group": "P6_3/mmc", "property": "electronic permittivity and Born charges", "method": {"name": "HSE06 perturbation theory, with the ions held, on the structure from r²SCAN+U (U = 2.3 eV on Co), in its magnetic order and averaged over that order's domains", "program": "dft", "known_error": "In our tests of HSE06 on 15 magnetic insulators, beside four in which it gave no value or didn't finish, the electronic permittivity was typically 6% from the measured one, and no crystal's mean error was much over 10%, except in two compounds of Eu, whose values were 20 and 51% too high."}, "notes": ["The indices and the reflectance, at normal incidence, hold well below the gap and above the vibrations, and the polarisability is by Clausius and Mossotti's relation. A single permittivity is a mean over directions, and the single index and the reflectance follow from the mean electronic permittivity. The principal indices are listed lowest first, and the birefringence is their spread.", "Tensors have x along a and y in the plane of a and b, and a Born tensor is that of the atom at its site's listed position, with a row for each direction of the field.", "The structure's stability wasn't tested in HSE06.", "The values leave out spin–orbit coupling.", "The remaining notes are on the crystal's structure and ground state.", "A real form can lie above another if it is made at high pressure or temperature. DFT can also misrank two forms, as r²SCAN puts rutile above anatase, and hcp Co above bcc.", "In our tests on five chlorides and bromides, the gap in r²SCAN with a U was up to 1.5 eV too narrow.", "r²SCAN+U can choose the wrong magnetic order, or give one to a crystal that really has none."], "caution": "Some of these results are doubtful; see the notes after them.", "structure": {"cell": {"a": 6.941, "c": 5.931}, "sites": [["Tl", "2c", "1/3", "2/3", 0.25], ["Co", "2a", 0, 0, 0], ["Cl", "6h", 0.8379, 0.6758, 0.25]], "relaxed_in": "r²SCAN+U (U = 2.3 eV on Co)", "starting_structure": "a calculated one from the Materials Project"}, "values": {"electronic_permittivity": 3.71, "refractive_index": 1.93, "principal_refractive_indices": [1.918, 1.918, 1.942], "birefringence": 0.025, "reflectance_below_the_gap": 0.1, "electronic_polarisability_Å3_per_formula_unit": 14.0, "electronic_permittivity_tensor": [[3.68, 0, 0], [0, 3.68, 0], [0, 0, 3.77]], "born_charges_e": [{"site": "Tl", "mean": 1.87, "tensor": [[2.01, 0, 0], [0, 2.01, 0], [0, 0, 1.59]]}, {"site": "Co", "mean": 2.11, "tensor": [[1.82, 0, 0], [0, 1.82, 0], [0, 0, 2.7]]}, {"site": "Cl", "mean": -1.33, "tensor": [[-1.1, 0, 0], [0, -1.46, 0], [0, 0, -1.43]]}]}, "ground_state": {"method": "r²SCAN+U", "program": "dft", "energy_above_hull_meV_per_atom": 14, "magnetic_order": "antiferromagnetic"}, "notes_on_the_results": {"notes": ["Those differ slightly, which adds to the error of any difference between the runs, and can by itself fail a check.", "The field's k-mesh was a little too coarse. So HSE06's response is corrected by half of the change that PBEsol+U shows from that mesh to a converged one, since HSE06's electronic permittivity changed by about that share in our tests. Uncorrected, the mean electronic permittivity is 3.69.", "The remaining notes are on the crystal's structure and ground state.", "The crystal lies 14 meV per atom above another structure of this formula, one from the Materials Project in space group Pbca."]}, "run_times": {"this_property": ["HSE06 single point (20 atoms, 12 k-points, spin-polarised): 4.7 min on 16 vCPUs (AMD EPYC).", "HSE06 DFPT permittivity and Born charges with their ground state (20 atoms, 12 k-points, spin-polarised): 38 min on 32 vCPUs (Intel Xeon).", "PBEsol+U single point, 4 runs (20 atoms, spin-polarised): from 16 s (24 k-points) to 24 s (12 k-points, light settings) on 4 vCPUs, summing to 82 s.", "PBEsol+U single point (20 atoms, 80 k-points, spin-polarised): 19 s on 16 vCPUs (Intel Xeon).", "PBEsol+U search for the lowest filling of the orbitals, 2 runs (20 atoms, 8 k-points, spin-polarised, light settings): 40 s to 3.9 min each on 4 vCPUs.", "PBEsol+U single point with band energies, 2 runs (20 atoms, 80 k-points, spin-polarised): 19 s (bands at 32 k-points) and 20 s (bands at 75 k-points) on 16 vCPUs (AMD EPYC).", "PBEsol+U DFPT permittivity and Born charges with their ground state (20 atoms, 12 k-points, spin-polarised): 2.3 min on 16 vCPUs (Intel Xeon).", "PBEsol+U DFPT permittivity and Born charges with their ground state (20 atoms, 36 k-points, further k-points of its own for the field's response, spin-polarised): 5.5 min on 16 vCPUs (Intel Xeon).", "Together these used 24 vCPU-hours."]}}